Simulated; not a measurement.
{"formula": "HfP2Se6", "space_group": "R3", "property": "band gap under pressure", "method": {"name": "r²SCAN+rVV10, from cells of slightly less and more volume with the shape and atoms relaxed, at 0 K", "program": "dft", "known_error": "In our tests of r²SCAN on nine mostly stiff crystals without moments, the gap's dE/d ln V was on average 1.0 eV from the measured one and its dE/dP 7 meV per GPa, though a soft crystal's error per GPa can be many times that."}, "notes": ["Its molecules, chains or layers are only weakly bound to one another, so the modulus, and any slope per GPa, is rough.", "The slopes leave out spin–orbit coupling, which can change them.", "The remaining notes are on the crystal's structure and ground state.", "The gap in r²SCAN+rVV10 is typically 20 to 30% too narrow, by our tests."], "values": {"gap_slope_with_pressure_meV_per_GPa": -188, "gap_slope_with_log_volume_eV": 3.13, "least_direct_gap_slope_with_log_volume_eV": 3.68, "hydrostatic_bulk_modulus_GPa": 16.7}, "structure": {"cell": {"a": 6.446, "c": 20.14}, "sites": [["Hf", "3a", 0, 0, 0], ["P", "3a", 0, 0, 0.2774], ["P", "3a", 0, 0, 0.3871], ["Se", "9b", 0.0059, 0.3609, 0.7517], ["Se", "9b", 0.0091, 0.6427, 0.5801]], "relaxed_in": "r²SCAN+rVV10", "starting_structure": "a calculated one from the Open Quantum Materials Database"}, "ground_state": {"method": "r²SCAN+rVV10", "program": "dft", "energy_above_hull_meV_per_atom": 0, "band_gap_eV": 1.9, "band_gap_with_spin_orbit_eV": 1.84, "magnetic_order": "none"}, "notes_on_the_results": {"notes": ["With 2% less and more volume (steps of 0.02 in ln V), and the shape and atoms relaxed, the pressure changes by +0.36 and −0.31 GPa, which is a bulk modulus of 16.7 GPa. Each 1% of volume changes a by 0.20% and c by 0.60%.", "The r²SCAN+rVV10 gap changes by −63 meV when squeezed and by +63 meV when stretched, so dE/d ln V is 3.13 eV and dE/dP is −188.1 meV per GPa.", "The least direct gap changes by −74 meV when squeezed and by +74 meV when stretched, so its dE/d ln V is 3.68 eV and its dE/dP is −220.7 meV per GPa."]}, "run_times": {"this_property": ["r²SCAN+rVV10 relaxation in a fixed cell, 5 runs (9 atoms, 196 k-points): from 10 s (1 step) to 26 s (6 steps) on 16 vCPUs (AMD EPYC), summing to 87 s.", "r²SCAN+rVV10 single point with band energies, 3 runs (9 atoms, 50 k-points): from 16 s to 22 s (both of those: bands at 43 k-points) on 4 vCPUs (AMD EPYC), summing to 56 s.", "Together these used 27 vCPU-minutes."]}}